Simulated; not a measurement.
{"formula": "Ba2SrNbO6", "space_group": "C2/m", "property": "magnetic ordering temperature, exchange couplings and magnons", "method": {"name": "r²SCAN linear response, with a classical Monte Carlo", "program": "The DFT code and UppASD 6.0.2"}, "notes": ["These values belong to the calculated collinear order, which may well not be the real one, and another order would have others.", "The spins are turned slightly, with all the electrons free to relax, and the energy is mapped on E = −Σ J e·e over pairs of unit vectors, so a positive J favours parallel spins.", "The Curie–Weiss temperature is much rougher than an ordering temperature, and can have the wrong sign where couplings compete.", "A coupling's neighbours are the number of such pairs that an atom of its first site has, on average.", "An element's sites are numbered as they come in the structure.", "The remaining notes are on the crystal's structure and ground state.", "r²SCAN can give a metal moments that are too large, or that the real one lacks, and can choose the wrong order."], "caution": "Some of these results are doubtful; see the notes after them.", "structure": {"cell": {"a": 10.529, "b": 6.097, "c": 6.206, "beta": 124.59}, "sites": [["Ba", "4i", 0.2456, 0, 0.7343], ["Sr", "2a", 0, 0, 0], ["Nb", "2d", 0, 0.5, 0.5], ["O", "4i", 0.2792, 0, 0.1958], ["O", "8j", 0.0485, 0.2708, 0.3282]], "relaxed_in": "r²SCAN", "starting_structure": "a calculated one from the Alexandria database"}, "values": {"curie_temperature_K": 93, "mean_field_temperature_K": 148, "curie_weiss_temperature_K": 147, "model_keeps_the_order": true, "magnon_bandwidth_meV": 742, "spin_wave_stiffness_meV_Å2": 636, "exchange_stiffness_pJ_per_m": 1.6, "mean_spins_with_what_they_induce_μB": {"O1": 0.24, "O2": 0.13}, "chief_couplings": [{"pair": "O2–O2", "distance_Å": 2.8, "neighbours": 1, "J_meV": -0.26}, {"pair": "O2–O2", "distance_Å": 2.84, "neighbours": 1, "J_meV": -0.5}, {"pair": "O2–O2", "distance_Å": 3.3, "neighbours": 1, "J_meV": 1.6}, {"pair": "O2–O2", "distance_Å": 3.98, "neighbours": 1, "J_meV": 3.3}, {"pair": "O1–O2", "distance_Å": 2.81, "neighbours": 2, "J_meV": 8.8}, {"pair": "O1–O2", "distance_Å": 2.83, "neighbours": 2, "J_meV": 8.2}, {"pair": "O1–O2", "distance_Å": 3.4, "neighbours": 2, "J_meV": 0.6}, {"pair": "O1–O2", "distance_Å": 4.77, "neighbours": 2, "J_meV": 1.1}, {"pair": "O1–O1", "distance_Å": 3.99, "neighbours": 1, "J_meV": 6.4}, {"pair": "O1–O1", "distance_Å": 4.92, "neighbours": 1, "J_meV": 1.2}]}, "ground_state": {"method": "r²SCAN", "program": "dft", "energy_above_hull_meV_per_atom": 93, "magnetic_order": "ferromagnetic", "kind_of_order_is_decided_in_this_method": false}, "notes_on_the_results": {"notes": ["No d or f shell in it has a moment of over 0.25 μB, so the model takes the atoms with the largest moments for its spins. Such moments needn't act as rigid spins, so its temperatures may be far off.", "An oxide or a halide without a gap is often a false metal, whose couplings can be far from the real crystal's.", "In this calculation it is a metal.", "All of one atom's couplings add up to: O1 +50.1, O2 +29.4 meV. The model fades them out between 12 and 24 Å, and each sum is of the faded ones, though the chief couplings are given whole.", "In the model this order is stable against every small turn, so no spiral, canting or other order lies lower.", "Moments this small change their size as they turn, which the model leaves out, so the temperatures may be wrong by a factor of two or more.", "The magnons are from linear spin-wave theory without anisotropy. Their stiffness is the geometric mean of three principal values that run from 520 to 740 meV Å². The higher magnons would be broadened by the electrons' spin flips. The model holds these small moments at a fixed size, so its magnons may be far off.", "The response is on a k-mesh of 512 points, with a smearing of 0.1 eV.", "A metal's distant couplings converge slowly. In our test on 142 metals of up to 16 atoms, by the force theorem, a k-mesh 1.5 times as fine, with the couplings faded out by 36 Å, changed the mean-field temperature by a median 1%. It changed those stiffnesses and magnon speeds that we would give as values by a median 3%, and one in ten by over 14%, and it reversed the order's stability against small turns in 9 of the metals.", "The remaining notes are on the crystal's structure and ground state.", "The magnetic order is undecided, since the lowest states are too close to rank with confidence.", "The crystal's carriers and moments are those of holes in its anions' p bands. A functional without exact exchange spreads such holes too far, and so can a hybrid on the same symmetric structure. A real crystal would probably trap them, on single anions or in bonds between two, and not be a magnetic metal."]}, "run_times": {"this_property": ["r²SCAN single point (10 atoms, 96 k-points, spin-polarised, light settings): 13 s on 4 vCPUs (AMD EPYC).", "r²SCAN single point with exchange couplings (10 atoms, 8×8×8 k-mesh, spin-polarised): 6.5 min on 8 vCPUs (Intel Xeon).", "UppASD, classical Heisenberg Monte Carlo temperature scan with the model's ground state and spin waves (6 spins and 6,354 couplings per cell, supercells of some thousands of spins): 7.0 min on 2 vCPUs (AMD EPYC).", "Together these used 66 vCPU-minutes."]}}